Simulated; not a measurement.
{"formula": "SbS24Cl3", "space_group": "R3m", "property": "Mössbauer parameters", "of": {"nucleus": "121Sb"}, "method": {"name": "r²SCAN+rVV10", "program": "dft", "known_error": "In our tests its isomer shifts missed 16 measured ones by 0.5 mm/s on average, and its quadrupole couplings missed 83 measured ones of various elements, three of them Sb's, by 10% in the median."}, "notes": ["The parameters are for atoms at rest. Velocities are for the γ ray of 37.13 keV. The coupling is eQVzz, for the ground level's tabulated quadrupole moment Q of −543 mb (Stone, IAEA, INDC(NDS)-0833, 2021).", "The isomer shift is against InSb, from the density at the nucleus by a straight line that is fitted to the measured shifts of 16 sites. In our tests that line put InSb itself at +0.47 mm/s, and not at zero. How well it ranks similar crystals hasn't been tested.", "Spin–orbit coupling is left out, which can move the gradients at and beside Sb. In our tests it moved some heavy elements' by next to nothing, and Bi's in Bi₂Se₃ by over half.", "The remaining notes are on the crystal's structure and ground state.", "In a crystal of molecules, the gap in r²SCAN+rVV10 was typically 35 to 45% narrower than by G₀W₀ in our tests."], "values": {"sites": {"Sb": {"isomer_shift_mm_per_s": -5.68, "quadrupole_coupling_mm_per_s": 11.41, "Vzz_1e21_V_per_m2": -26.0, "asymmetry": 0, "Vzz_axis": "along c"}}}, "structure": {"cell": {"a": 24.234, "c": 4.326}, "sites": [["Sb", "3a", 0, 0, 0.0284], ["S", "9b", 0.0889, 0.9111, 0.1224], ["S", "9b", 0.2022, 0.7978, 0.2047], ["S", "18c", 0.0346, 0.2074, 0.3597], ["S", "18c", 0.042, 0.4245, 0.8316], ["S", "18c", 0.1156, 0.3664, 0.4225], ["Cl", "9b", 0.285, 0.715, 0.4047]], "relaxed_in": "r²SCAN+rVV10", "starting_structure": "a guess, made by putting other elements into another crystal's structure, and relaxing or resizing it with learned potentials"}, "ground_state": {"method": "r²SCAN+rVV10", "program": "dft", "energy_above_hull_meV_per_atom": 5, "magnetic_order": "none"}, "notes_on_the_results": {"notes": ["By Löwdin's projections, Sb's valence shell holds 1.84 s and 2.08 p electrons, of which the p orbital along the axis of Vzz holds 0.87 electrons, and the two across it 0.60 each on average. These counts move charge from anions to cations, so they compare only between sites with like neighbours, and to about 0.03 electron. In our tests such counts followed large changes of a gradient, but not always those of about 10%. In a few test crystals an s electron was worth about −19 mm/s of shift, and a p electron +1."]}, "run_times": {"this_property": ["r²SCAN+rVV10 single point with electric field gradients (28 atoms, 64 k-points): 16 s on 16 vCPUs (AMD EPYC).", "r²SCAN+rVV10 single point (28 atoms, 64 k-points): 25 s on 16 vCPUs (AMD EPYC).", "Together these used 11 vCPU-minutes."]}}